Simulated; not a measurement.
{"formula": "C10H7Br3N2O", "space_group": "P-1", "property": "relaxed structure and formation energy", "method": {"name": "r²SCAN+rVV10", "program": "dft", "known_error": "On molecular and organic crystals with hydrogen in our tests, none with a Hubbard U, it put 14 formation energies 0.1 eV per atom below their measured enthalpies, and made volumes 5% too small, on average. Its competing phases and elements may have used any of our builds. Put on one zero, their energies agreed within 0.13 meV per atom in nine of ten, but about one magnetic run in fifty ended in another state."}, "notes": ["The hull is built from a list of measured and predicted phases of these elements, in the same method. Most of those were relaxed by a learned potential and then loosely by DFT, which in a few left the potential's cell as it was.", "The formation energy leaves out zero-point energy, which matters with so much hydrogen.", "The cohesive energy is relative to free atoms, and not to free molecules.", "An organic compound can lie far above the hull and still keep, since its bonds change only over high barriers.", "The groups are judged by their atoms' distances, and leave out bonds to metals.", "A label such as C1 counts that element's sites, in the structure's order.", "The formation energy is relative to graphite, H₂ molecules, O₂ molecules, N₂ molecules and solid Br₂.", "Our list of phases has no other structure of this formula, so none was compared.", "In a crystal of molecules, the gap in r²SCAN+rVV10 was typically 35 to 45% narrower than by G₀W₀ in our tests."], "values": {"formation_energy_eV_per_atom": -0.005, "energy_above_hull_meV_per_atom": 363, "cohesive_energy_eV_per_atom": 4.8, "band_gap_eV": 2.35, "gap_is_direct": false, "least_direct_gap_eV": 2.37, "density_g_per_cm3": 2.42, "volume_Å3_per_atom": 12.24, "magnetic_order": "none", "covalent_groups_of_non_metals_per_formula_unit": {"C10H7Br3N2O": 1}, "dimensions_of_bonding": 0, "is_polar": false, "nearest_neighbours_Å": {"C–H": 1.08, "O–N": 1.26, "C–N": 1.32, "C–C": 1.37, "C–Br": 1.89}, "neighbours": {"C1, C2, C4 and C7": "1 N at 1.32 to 1.39 Å and 2 C at 1.40 to 1.49 Å", "C3 and C6": "2 H at 1.08 to 1.09 Å (111 to 112° apart), 1 C at 1.47 to 1.49 Å and 1 Br at 1.98 to 1.99 Å (C–C–Br 109 to 110°)", "C5, C8 and C9": "1 H at 1.08 Å and 2 C at 1.37 to 1.41 Å (C–C–C 117 to 121°)", "C10": "2 C at 1.37 and 1.41 Å (122° apart) and 1 Br at 1.89 Å", "H1, H2, H3, H4, H5, H6 and H7": "1 C at 1.08 to 1.09 Å", "O": "1 N at 1.26 Å", "N1": "2 C at 1.32 and 1.35 Å (117° apart)", "N2": "1 O at 1.26 Å and 2 C at 1.36 and 1.39 Å", "Br1, Br2 and Br3": "1 C at 1.89 to 1.99 Å"}, "lowest_mixture_of_other_formulas": [{"formula": "C", "share_of_atoms": 0.413}, {"formula": "NH4Br", "space_group": "P-43m", "share_of_atoms": 0.293, "formation_energy_eV_per_atom": -0.6, "structure_is_from": "the Materials Project"}, {"formula": "NH4Br3", "space_group": "Pnma", "share_of_atoms": 0.217, "formation_energy_eV_per_atom": -0.467, "structure_is_by_analogy": true}, {"formula": "CO2", "space_group": "Pa-3", "share_of_atoms": 0.065, "formation_energy_eV_per_atom": -1.384, "structure_is_from": "the Materials Project"}, {"formula": "N2", "space_group": "P4_2/mnm", "share_of_atoms": 0.011, "formation_energy_eV_per_atom": -0.047, "structure_is_from": "the Materials Project"}], "energy_above_that_mixture_meV_per_atom": 363}, "measured": ["Measured at 93 K: a = 7.467 Å, b = 7.886 Å, c = 10.833 Å, α = 86.16°, β = 88.27° and γ = 65.97° (Journal of Organic Chemistry, 2007; COD 4022763). The relaxed volume is 3.2% smaller. In the measured cell, the relaxed fractional coordinates put every atom but H within 0.06 Å of its measured place, and every H within 0.21 Å. A measured place of H is often rough, above all where it was found with X-rays, which hardly see H and put it too near the atom that it is bonded to. One C atom's nearest N in the measured crystal lies at 1.43 Å, and in the relaxed one those two lie 1.35 Å apart. Either the calculation or the measurement may be at fault, since published coordinates are often much less sure than the cell.", "Measured: volume 12.64 Å³/atom (93 K, diffraction)."], "structure": {"cell": {"a": 7.439, "b": 7.77, "c": 10.699, "alpha": 86.23, "beta": 88.37, "gamma": 65.81}, "sites": [["C", "2i", 0.0366, 0.1519, 0.3141], ["C", "2i", 0.1092, 0.9125, 0.7145], ["C", "2i", 0.1145, 0.0084, 0.8273], ["C", "2i", 0.1199, 0.7284, 0.5042], ["C", "2i", 0.1327, 0.6311, 0.395], ["C", "2i", 0.2059, 0.1223, 0.2281], ["C", "2i", 0.2709, 0.7894, 0.525], ["C", "2i", 0.2876, 0.597, 0.3132], ["C", "2i", 0.4293, 0.7568, 0.4426], ["C", "2i", 0.4343, 0.6606, 0.3383], ["H", "2i", 0.0199, 0.9497, 0.1177], ["H", "2i", 0.0189, 0.5822, 0.3785], ["H", "2i", 0.1556, 0.1261, 0.8057], ["H", "2i", 0.2621, -0.0101, 0.182], ["H", "2i", 0.2978, 0.5215, 0.2297], ["H", "2i", 0.3232, 0.1415, 0.275], ["H", "2i", 0.4601, 0.1916, 0.5385], ["O", "2i", 0.3878, 0.949, 0.6512], ["N", "2i", 0.034, 0.2392, 0.4163], ["N", "2i", 0.2587, 0.8871, 0.6317], ["Br", "2i", 0.1219, 0.3172, 0.0881], ["Br", "2i", 0.3287, 0.836, 0.9411], ["Br", "2i", 0.3548, 0.3902, 0.7768]], "relaxed_in": "r²SCAN+rVV10", "before_relaxation": {"source": "a measured one from the Crystallography Open Database", "space_group": "P-1", "cell": {"a": 7.467, "b": 7.886, "c": 10.833, "alpha": 86.16, "beta": 88.27, "gamma": 65.97}, "sites": [["C", "2i", 0.031, 0.152, 0.3139], ["C", "2i", 0.112, 0.907, 0.7143], ["C", "2i", 0.118, 0.004, 0.8296], ["C", "2i", 0.122, 0.73, 0.5029], ["C", "2i", 0.132, 0.634, 0.3988], ["C", "2i", 0.204, 0.125, 0.2265], ["C", "2i", 0.276, 0.786, 0.5257], ["C", "2i", 0.285, 0.602, 0.3172], ["C", "2i", 0.429, 0.759, 0.4435], ["C", "2i", 0.435, 0.662, 0.3396], ["H", "2i", 0.0094, 0.9559, 0.1268], ["H", "2i", 0.0337, 0.59, 0.3838], ["H", "2i", 0.1427, 0.1165, 0.8057], ["H", "2i", 0.2531, 0.0003, 0.1935], ["H", "2i", 0.291, 0.5379, 0.2448], ["H", "2i", 0.3122, 0.1346, 0.2724], ["H", "2i", 0.4742, 0.1947, 0.543], ["O", "2i", 0.3896, 0.9498, 0.6536], ["N", "2i", 0.035, 0.2412, 0.4114], ["N", "2i", 0.261, 0.8804, 0.6325], ["Br", "2i", 0.1206, 0.3166, 0.0895], ["Br", "2i", 0.3271, 0.8354, 0.9399], ["Br", "2i", 0.357, 0.3893, 0.7744]]}}, "notes_on_the_results": {"notes": ["DFT reaches this structure both by itself and after a learned potential has taken the relaxation's first steps. No distortion of lower symmetry was looked for, except any that an order of spins or orbitals brings, so the crystal may be unstable against one.", "The strongest bonds, judged by their lengths, form separate C₁₀H₇ON₂Br₃ groups, and the shortest contact between those is H–O at 2.13 Å. Between atoms other than H it is C–O at 3.14 Å.", "No moments survive from a start with parallel spins.", "The band gap is indirect, from the zone-boundary point k = (0, 0.5, 0) to the zone-boundary point k = (0, 0.5, 0.5). At their nearest, the two edges' k-points lie 0.29 Å⁻¹ apart. The least direct gap lies at a point near k = (−0.05, 0.38, 0.29). Here k is in the reciprocal axes of the conventional cell."]}, "run_times": {"relaxation_and_ground_state": ["The learned potential PET-MAD, first guess at the structure, which DFT may not use (46 atoms): 24 s on 4 vCPUs (AMD EPYC).", "r²SCAN+rVV10 single point, 2 runs (46 atoms, 18 k-points, spin-polarised): 7 to 8 s each on 16 vCPUs (AMD EPYC).", "r²SCAN+rVV10 relaxation, 4 runs (46 atoms): from 5 s (18 k-points, 2 steps) to 34 s (75 k-points, 2 steps) on 16 vCPUs, summing to 69 s.", "r²SCAN+rVV10 single point with band energies, 3 runs (46 atoms, 18 k-points): from 9 s (bands at 59 k-points) to 21 s (bands at 30 k-points) on 16 vCPUs, summing to 42 s.", "Together these used 35 vCPU-minutes."]}}